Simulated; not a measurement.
{"title": "A matched pair for the selective deposition of Mo: Mo(PhEt)₂, with no inhibitor, on Mo(110) and on Si₃N₄", "precursor": "Mo(PhEt)₂ [bis(ethylbenzene)molybdenum]", "co-reactant": "H₂ [hydrogen]", "series": ["Selective deposition: each precursor, with no inhibitor, on two surfaces. The first is bare Mo(110), and the second is amorphous Si₃N₄ with 4.3 NH₂ and 4.3 NH per nm²", "Selective deposition: Mo(PhEt)₂ [bis(ethylbenzene)molybdenum], with no inhibitor, on two surfaces. The first is bare Mo(110), and the second is each member in turn"], "method": "Plane-wave PAW DFT, on periodic slabs. Learned potentials quenched any glass and proposed the poses and paths, and r²SCAN+rVV10 refined the lowest, so it gives the structures, bond lengths and charges. The other functionals' energies are single points on those structures, with hybrids only where the slab has a gap. A lower pose or path may exist, and only a few sorts of first reaction were searched.", "known_errors": "Such calculations failed our test of whether they predict a measured selectivity. A kinetic rule, which we fixed beforehand, turned their energies into a call of growth on one surface, on the other, or with no selectivity. It was right for 22 of 50 published cases (44%), where always saying “no selectivity” is right for 25. Of the 25 selective cases it got 6 and had 3 backwards, and it called 9 of the other 25 selective. Where all the functionals agreed it was right for 19 of 38. On 24 further cases it got 11, as does that same guess. This tests the slabs, the energies and that rule together, and says nothing of any one energy's accuracy. The simpler comparisons of rates that are given here weren't tested themselves, and neither they nor the methods' agreement should be read as a forecast of whether or where a film grows. Each surface is one small, ideal patch, which is taken to stay as it is. A rate is that of the most reactive site that was found, however scarce, so a face with few such sites can seem as reactive as one with many. Steps, grain boundaries, dirt, later reactions, the precursor's decomposition in the gas and the growth of nuclei are left out, so a ratio of first steps' rates isn't a film's selectivity. This method's transition states missed our check against measurements: r²SCAN+rVV10 put 18 of 19, mostly of small molecules on silicon and metals, lower against the gas than experiments do, and was off by 0.38 eV on average (76% of their mean size, or 3.7 decades in a rate at 250 °C), and rev-vdW-DF2 by 0.30 eV (59%). A second check judged r²SCAN+rVV10's mean errors by pass marks that we fixed beforehand. Its measurements are mostly of small molecules, and its desorptions mostly of weakly bound ones, near 200 K. The 55 free-energy barriers to desorption from metals were 22% off, mostly too high, which passes, but is no better than guessing one value for all (rev-vdW-DF2 was 30% off, mostly too low, and misses). Without Au and Ag r²SCAN+rVV10's error is 32%, which would miss. The 31 on bare oxides and graphite were 18% off, which passes (rev-vdW-DF2 was 29% off, and misses). The 20 prefactors of desorption were 1.5 decades off, mostly too high, which only just passes, but is no better than guessing one value for all. The 16 free-energy barriers to a first reaction on metals were 26% off, mostly too low, which misses (rev-vdW-DF2 was 26% off, mostly too low, and misses). The 14 free-energy barriers to a layer's decomposition on metals were 51% off, mostly too high, which misses, and is no better than guessing one value for all (rev-vdW-DF2 was 50% off, and misses). The worst was four times too high, in a perfect layer that left its fragments no free site, and 3 more layers gave no value. The 10 chances that a precursor reacts at a collision were 4.2 decades off, too high in 8, which misses, and is no better than guessing one value for all (rev-vdW-DF2 was 4.0 decades off, too high in 8, and misses). About half of those references are our estimates from the dose that saturates a face, whereas the calculation is for its best site. The 12 chances that H₂ or CH₄ reacts at a collision with a metal were 1.6 decades off, too high in 12, which passes (rev-vdW-DF2 was 1.0 decades off, too high in 10, and passes). The 43 full layers' densities were 27% off, which misses. On metals the outcome was right for 42 of 43 molecules that react on heating, and 18 of 27 that leave whole, which misses. Another 5 of its slowest cases hadn't ended. No rate was checked for a precursor of Mo, Ru or Hf, on a native oxide, or for any precursor on a layer. The Si₃N₄ slab isn't in its lowest form. The values here count from the slab as it was prepared, unless they say otherwise.", "definitions": "Energies are electronic ones, in eV, with no zero-point term. A binding energy, a top and a reaction energy count from the surface and the molecule apart, and are negative where they lie lower. A reaction's top is its highest saddle, or what stands in for one, and its products may lie higher still. Its barrier is that top above the whole molecule's bound state, as it's given. No barrier was searched between that state and the gas or a path's start, so the desorption barrier is taken as the binding's size. A reaction's values are those of the site where its path was followed, and its product may lie lower at another. A table of the fastest reaction's rates takes each method's own fastest at each temperature. A star marks what is bound to the surface, and ·H a molecule or ligand that has taken up a hydrogen.", "rates": {"about": "Rates are by transition-state theory, from each named method's energies on r²SCAN+rVV10's structures, with a value for each temperature. The spread is the range of the methods' logarithms. rev-vdW-DF2 and optB88-vdW are close kin, so their agreement shows little. Gases are ideal, with their translation, rigid rotation, symmetry number and spin. Calculated vibrations are r²SCAN+rVV10's harmonic ones, of the whole molecule and of the surface's light atoms that it engages. A small imaginary one counts as real, and any under 50 cm⁻¹ is raised to that. Estimated vibrations come from a rule of ours, which turns a gas's rigid motions into soft vibrations and is fitted to calculated ones, so their prefactors are only typical ones. On 919 calculated states, most of them outside that fit, it misses the free energy's thermal part by 12% on average (about 13-fold in a rate at 280 °C), and by far more with bulky ligands, so it's shifted to match a like calculated state where there is one. Every site is taken to cover 0.2 nm², to match the calculated one, to ignore its neighbours and to trap each molecule that strikes it while it's empty. Desorption follows from that by detailed balance. “At once” marks a constant over kT/h, about 10¹³ s⁻¹, where this theory fails and no spread is given. A reaction's rate is how fast an unreacted site is converted for good, if that were its only reaction. A product can fall back until its by-product leaves, or until a further step uses it up, which is assumed to take a second. Only the time that a site spends unreacted is counted, so a rate can exceed that step's. An H atom that splits off an arriving molecule on a metal is assumed not to return. The rate includes the wait for a molecule, so it can't exceed the collisions, and methods that all reach that limit may still differ on the barrier. Tunnelling, other conformers and a weakly bound molecule's free gliding are left out, so the spread isn't the whole error. These are single steps on an ideal face, and not rates of growth.", "celsius": [150, 250, 350], "pressures_Pa": {"precursor": 10, "co-reactant": 100}}, "surfaces": {"Mo(110)": {"is": "bare Mo(110)", "work_function_eV": {"r²SCAN+rVV10": 4.74}}, "Si₃N₄": {"is": "amorphous Si₃N₄ with 4.3 NH₂ and 4.3 NH per nm²", "note": "This is one patch of 1.2 nm² of one glass, whose sites differ from each other and from other patches'. Its top has tetrahedra that share an edge, which may be unusually reactive.", "slab's_band_edges_from_the_vacuum_eV": {"r²SCAN+rVV10": {"highest_filled": -4.53, "lowest_empty": -0.76}, "HSE06-D3(BJ)": {"highest_filled": -5.15, "lowest_empty": -0.75}}}}, "co_reactant_on_the_clean_surface": {"Mo(110)": {"cell": "1.12 nm², 64 atoms before the gas, 3×3 k-points and 510 eV", "whole_molecule": {"held_by": "2 bonds between its H and the face's Mo", "shortest_distances_Å": {"its H to the face's Mo": 1.88}, "its_most_stretched_bond": "H–H, by 17%", "bader_charge_of_the_bound_molecule_e": -0.17, "binding_energy_eV": {"r²SCAN+rVV10": -0.5, "rev-vdW-DF2": -0.4, "optB88-vdW": -0.35, "spread": "0.15 eV (30%)"}, "vibrations": "calculated", "desorption": {"log10_prefactor_per_second_at_250_C": 14.5, "log10_rate_constant_per_second": {"r²SCAN+rVV10": [9.2, 10.2, 10.9], "rev-vdW-DF2": [10.3, 11.1, 11.7], "optB88-vdW": [10.9, 11.6, 12.1], "spread": [1.7, 1.4, 1.2]}}}, "fastest_reaction_by_r²SCAN+rVV10_at_250_C": {"equation": "H₂ → H* + H*", "sort": "scission of its H–H bond", "lengths_at_its_top_Å": {"H–H, parting": 1.06}, "bader_charge_of_the_gas's_atoms_at_its_end_e": -0.98, "barrier_eV": {"r²SCAN+rVV10": 0.05, "rev-vdW-DF2": 0.07, "optB88-vdW": 0.08, "spread": "0.03 eV"}, "top_eV": {"r²SCAN+rVV10": -0.45, "rev-vdW-DF2": -0.34, "optB88-vdW": -0.27, "spread": "0.18 eV (40%)"}, "reaction_energy_eV": {"r²SCAN+rVV10": -1.62, "rev-vdW-DF2": -1.41, "optB88-vdW": -1.33, "spread": "0.29 eV (18%)"}, "vibrations": "calculated"}, "log10_rate_of_the_fastest_reaction_per_site_per_second": {"r²SCAN+rVV10": [6.3, 6.2, 6.2], "rev-vdW-DF2": [6.3, 6.2, 6.1], "optB88-vdW": [6.2, 6.2, 6.1], "spread": [0.1, 0.0, 0.1]}}}, "co_reactant_on_what_the_precursor_leaves_at_250_C": {"Si₃N₄": {"the_fragment": "It's the product of Mo(PhEt)₂ → Mo(PhEt)* + PhEt. The fragment is taken as given, and may form too slowly, or last too briefly, to matter. An atom that is called the face's may be the fragment's.", "cell": "1.16 nm², 124 atoms before the gas, 1×1 k-points and 510 eV", "doubts": ["Some of these results are doubtful; see the notes after them."], "whole_molecule": {"held_by": "no bond or hydrogen bond, going by distances", "shortest_distances_Å": {"its H to the face's Mo": 3.03}, "bader_charge_of_the_bound_molecule_e": -0.04, "binding_energy_eV": {"r²SCAN+rVV10": -0.12, "rev-vdW-DF2": -0.12, "optB88-vdW": -0.14, "HSE06-D3(BJ)": -0.13, "spread": "0.02 eV (17%)"}, "vibrations": "calculated", "desorption": {"log10_rate_constant_per_second": {"r²SCAN+rVV10": ["at once", "at once", "at once"], "rev-vdW-DF2": ["at once", "at once", "at once"], "optB88-vdW": ["at once", "at once", "at once"], "HSE06-D3(BJ)": ["at once", "at once", "at once"]}}}, "fastest_reaction_by_r²SCAN+rVV10_at_250_C": {"equation": "Mo(PhEt)* + H₂ → Mo(H₂)* + PhEt, with the co-reactant's H–H bond parted", "doubts": ["Some of these results are doubtful; see the notes after them."], "sort": "displacement of the fragment's PhEt", "lengths_at_its_top_Å": {"Mo–C, parting": 2.86, "Mo–H, forming": 2.1}, "barrier_eV": {"r²SCAN+rVV10": 1.58, "rev-vdW-DF2": 1.54, "optB88-vdW": 1.52, "HSE06-D3(BJ)": 1.66, "spread": "0.14 eV (9%)"}, "top_eV": {"r²SCAN+rVV10": 1.46, "rev-vdW-DF2": 1.42, "optB88-vdW": 1.37, "HSE06-D3(BJ)": 1.53, "spread": "0.16 eV (11%)"}, "vibrations": "calculated", "log10_prefactor_per_second_at_250_C": 12.5, "notes_on_the_results": {"doubts": ["The total spin changes on its way, and that crossing wasn't calculated."]}}, "log10_rate_of_the_fastest_reaction_per_site_per_second": {"r²SCAN+rVV10": [-13.4, -10.0, -7.7], "rev-vdW-DF2": [-13.0, -9.6, -7.4], "optB88-vdW": [-12.4, -9.2, -7.0], "HSE06-D3(BJ)": [-14.3, -10.7, -8.3], "spread": [1.9, 1.5, 1.3]}, "notes_on_the_results": {"doubts": ["D3's coefficients for Mo switch near these structures, by a step of about 0.10 eV for each such atom, so HSE06-D3(BJ)'s values are less sure."]}}}}